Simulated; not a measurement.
{"formula": "SrLa5As6", "space_group": "C2/m", "property": "orbital make-up of the electronic states", "method": {"name": "r²SCAN+rVV10, with Löwdin's projections of the states", "program": "our DFT code", "known_error": "In our tests on 61 crystals, our DFT code and VASP agreed within 0.05 eV on a centre and 1 point on a share nine times in ten, but another choice of orbitals often changes a share by 10 to 60% of itself, and typically moves a centre by 0.1 eV, or by 0.3 for an early metal's d and 0.7 for a metal's p."}, "notes": ["Our DFT code projects the states on free atoms' orbitals, made orthogonal by Löwdin's method, and our own script averages over energy, so counts and shares are approximate.", "A shell's centre is the mean energy of the middle 80% of its filled states, over all its element's atoms, and its marks are the means around their 10% and 90% points. Its count includes its share of the bonds, so a formally empty shell has one too.", "Energies are from the Fermi level, and states are counted down to −12 eV, or −17 for La 5d, As 4s and As 4p. A shell may have gaps between its marks, so its centre is a mean and needn't be a level. Weight in a distant band can pull a mark far out, and the centre too.", "Densities of states are of both spins, and are converged to about 5%, except beside narrow peaks and in dips. Those at the Fermi level are averaged over about 0.1 eV, so beside a steep edge they take in its tail.", "The rest of the states lies in shells that aren't named, such as most elements' outer s, or in no orbital, as between the atoms. Most metals' empty p shells aren't projected on, so their neighbours' counts and shares take in part of that weight.", "The empty d shell of Sr is projected on for the shares, and not for the counts.", "The d shells of Sr and La are wide enough to take in part of the neighbours' states, so their weight in the filled states and at the Fermi level can be too high.", "The f shell of La is empty in the free atom, so its count is mixed in from other states, and its weight in the filled states and at the Fermi level depends much on the projection."], "values": {"filled_shells": {"La 5d": {"electrons_per_atom": 1.9, "centre_eV": null, "lower_mark_eV": null, "upper_mark_eV": -0.5}, "La 4f": {"electrons_per_atom": 0.2, "centre_eV": -0.71, "lower_mark_eV": -3.8, "upper_mark_eV": -0.1}, "As 4s": {"electrons_per_atom": 1.6, "centre_eV": -9.12, "lower_mark_eV": -10.0, "upper_mark_eV": -8.8}, "As 4p": {"electrons_per_atom": 4.0, "centre_eV": -1.1, "lower_mark_eV": -2.6, "upper_mark_eV": -0.3}}, "states_at_the_fermi_level_per_eV_per_atom": 0.57, "mean_states_per_eV_per_atom_in_ranges_from_the_fermi_level": {"−1.5 to 0 eV": 1.43, "−0.3 to 0 eV": 0.9, "0 to 0.3 eV": 0.25, "0 to 1.5 eV": 0.11}, "shares_at_the_fermi_level_percent": {"As 4p": 74, "La 5d": 11, "La 4f": 9, "Sr 4d": 3, "the rest": 3}, "states_at_the_fermi_level_per_eV_per_atom_of_its_element": {"Sr 4d": 0.21, "La 5d": 0.16, "La 4f": 0.12, "As 4s": 0.002, "As 4p": 0.84}}, "structure": {"cell": {"a": 7.587, "b": 13.152, "c": 7.581, "beta": 109.5}, "sites": [["Sr", "2a", 0, 0, 0], ["La", "2d", 0, 0.5, 0.5], ["La", "4g", 0, 0.333, 0], ["La", "4h", 0, 0.1651, 0.5], ["As", "4i", 0.2565, 0, 0.7462], ["As", "8j", 0.2447, 0.3294, 0.7464]], "relaxed_in": "r²SCAN+rVV10", "starting_structure": "a calculated one from the Alexandria database"}, "ground_state": {"method": "r²SCAN+rVV10", "program": "our DFT code", "energy_above_hull_meV_per_atom": 46, "magnetic_order": "none"}, "notes_on_the_results": {"notes": ["Part of La 5d lies far down, among the s bands, which pull its lower mark down to −8.2 eV, and can pull its centre too, which comes out at −1.81 eV, so neither is given as a value.", "Within 1.5 eV of the Fermi level the density of states, per eV and atom and averaged over about 0.1 eV, is highest (2.44) at −1.00 eV. It stays above half of that from −1.33 to −0.58 eV. Unaveraged, it is under 0.002, as in a gap or a very light band, from about +0.45 to +0.75 eV."]}, "run_times": {"this_property": ["Our DFT code, r²SCAN+rVV10 single point with density of states, 2 runs (12 atoms, 180 k-points, 1,089-point k-mesh for the density of states): 68 to 82 s each on 16 vCPUs (AMD EPYC).", "Of these, the runs added for the analysis of the shells (methods run: r²SCAN+rVV10) used 18 vCPU-minutes.", "Of these, the runs added for the analysis of the Fermi level (methods run: r²SCAN+rVV10) used 22 vCPU-minutes.", "A calculation may also rest on runs that weren't added for it."]}}